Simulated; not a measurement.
{"formula": "TiTe5", "space_group": "Cm", "property": "band gap", "method": {"name": "HSE06, without phonons or spin–orbit coupling, but for the values that name the coupling", "program": "dft"}, "notes": ["HSE06's band edges were sought on its k-mesh, at points where the ground state's bands lie at or near their edges, and where its own levels pointed to a narrower gap. So a place that symmetry doesn't fix is usually taken from those bands, and is only rough.", "The change that spin–orbit coupling makes to the gap is from HSE06 made self-consistent with it.", "The gap with the coupling is the one to compare with measurement.", "In our tests on 16 gaps under 4 eV, HSE06 with the coupling was 0.2 eV narrower than measured on average, and it can be 1 eV narrower in an ionic crystal.", "Coordinates of k are in the reciprocal axes of the conventional cell."], "caution": "The crystal's structure or ground state is in some doubt; see the notes after the results.", "values": {"band_gap_eV": 0.42, "gap_type": "indirect", "valence_top_at": "near k = (0, 0.1, 0.29)", "conduction_bottom_at": "zone-boundary point k = (1, 0, 0)", "least_direct_gap_eV": 0.73, "least_direct_gap_at": "zone-boundary point k = (1, 0, −0.5)", "band_gap_with_spin_orbit_eV": 0.16, "least_direct_gap_with_spin_orbit_eV": 0.38}, "structure": {"cell": {"a": 13.755, "b": 3.887, "c": 8.716, "beta": 127.55}, "sites": [["Ti", "2a", 0, 0, 0], ["Te", "2a", 0.0513, 0, 0.729], ["Te", "2a", 0.3631, 0, 0.6899], ["Te", "2a", 0.5093, 0, 0.2519], ["Te", "2a", 0.6895, 0, 0.1889], ["Te", "2a", 0.7535, 0, 0.9081]], "relaxed_in": "r²SCAN+rVV10", "starting_structure": "a calculated one from the Alexandria database"}, "ground_state": {"method": "r²SCAN+rVV10", "program": "dft", "energy_above_hull_meV_per_atom": 42, "band_gap_eV": 0.19, "band_gap_with_spin_orbit_eV": 0.0, "magnetic_order": "none"}, "notes_on_the_results": {"notes": ["The remaining notes are on the crystal's structure and ground state.", "Another structure of this formula, one built by analogy with a form of HfTe₅, in space group Cmcm, lies 37 meV per atom below the crystal."], "on_the_method": {"known_error": "In our tests on 27 semiconductors to which it gave under 1 eV, HSE06 missed the measured gap by 0.2 eV on average."}}, "run_times": {"this_property": ["HSE06 single point with band energies, 8 runs (6 atoms): from 33 s (54 k-points, bands at 6 k-points) to 46 s (81 k-points, bands at 10 k-points) on 16 vCPUs (AMD EPYC), summing to 5.3 min.", "HSE06 single point, 2 runs (6 atoms): 57 s (54 k-points) and 74 s (81 k-points) on 16 vCPUs (AMD EPYC).", "HSE06+SOC single point with band energies, 4 runs (6 atoms, 54 k-points): from 3.9 min (bands at 5 k-points) to 6.3 min (bands at 14 k-points) on 16 vCPUs (AMD EPYC), summing to 23 min.", "Together these used 8.0 vCPU-hours."]}}